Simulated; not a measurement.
{"formula": "RbBr", "space_group": "Pm-3m", "property": "Seebeck coefficient against doping and temperature", "of": {"carriers": "electrons"}, "method": {"name": "Boltzmann equation at a constant relaxation time, on HSE06's bands with spin–orbit coupling, as our own script fitted them to its levels and r²SCAN's", "program": "The DFT code and BoltzTraP2 26.3.1", "known_error": "In our only tests with gaps over 1 eV in r²SCAN, on three oxides and TiCoSb, whose gaps reach 2.2 eV, it fell short of all 14 measured coefficients, typically by a third."}, "notes": ["BoltzTraP2 interpolated the bands from 155 k-points that symmetry leaves distinct, and misses further points near the edges by about 1 meV.", "Each mass is that of one parabolic band with as many electrons and the same conductivity or Seebeck coefficient.", "While one sign of carrier conducts, the coefficient depends on how the relaxation time changes with energy, and not on its length. The second set of values has scattering in proportion to the density of states, which in doped crystals missed measurements by more, nearly always falling short, and sometimes had the wrong sign.", "The highest power factor is sought among the dopings of 10¹⁷ to 10²¹ per cm³ that give the coefficient the carriers' own sign, and leave the Fermi level within 0.5 eV of the gap.", "Doping only moves the Fermi level in the static crystal's bands, which is crude at 10²¹ per cm³. Phonon drag and polarons are left out, and whether the crystal can be so doped or so heated isn't calculated.", "The remaining notes are on the crystal's structure and ground state.", "The gap of a halide in r²SCAN+rVV10 is typically 25 to 35% too narrow, by our tests."], "caution": "Some of these results are doubtful; see the notes after them.", "structure": {"cell": {"a": 4.076}, "sites": [["Rb", "1a", 0, 0, 0], ["Br", "1b", 0.5, 0.5, 0.5]], "relaxed_in": "r²SCAN+rVV10", "starting_structure": "a calculated one from the Materials Project"}, "values": {"net_doping_per_cm3": [1e+18, 1e+19, 1e+20, 1e+21], "seebeck_coefficient_microvolt_per_K": {"300 K": [-346, -162, -45, null], "600 K": [-436, -243, -86, null], "900 K": [-489, -294, -121, null]}, "seebeck_coefficient_with_scattering_by_density_of_states_microvolt_per_K": {"300 K": [-298, -123, -26, null], "600 K": [-387, -198, -54, null], "900 K": [-439, -245, -81, null]}, "conductivity_over_relaxation_time_1e18_per_ohm_m_s": {"300 K": [0.087, 0.86, 8.1, null], "600 K": [0.085, 0.84, 8.0, null], "900 K": [0.083, 0.82, 7.8, null]}, "fermi_level_above_the_conduction_band_bottom_eV": {"300 K": [-0.04, 0.04, 0.23, null], "600 K": [-0.13, 0.0, 0.23, null], "900 K": [-0.25, -0.06, 0.21, null]}, "conductivity_mass_in_electron_masses": {"300 K": [0.32, 0.33, 0.35, null], "600 K": [0.33, 0.33, 0.35, null], "900 K": [0.34, 0.34, 0.36, null]}, "seebeck_mass_in_electron_masses": {"300 K": [0.32, 0.32, 0.32, null], "600 K": [0.32, 0.32, 0.33, null], "900 K": [0.32, 0.32, 0.33, null]}, "highest_power_factor_over_relaxation_time_1e10_W_per_m_K2_s": {"300 K": 2.3, "600 K": 6.5, "900 K": 12}, "doping_at_that_power_factor_per_cm3": {"300 K": 2e+19, "600 K": 4e+19, "900 K": 8e+19}, "seebeck_coefficient_at_that_power_factor_microvolt_per_K": {"300 K": -128, "600 K": -135, "900 K": -136}, "gap_of_these_bands_eV": 5.37}, "ground_state": {"method": "r²SCAN+rVV10", "program": "dft", "energy_above_hull_meV_per_atom": 0, "magnetic_order": "none"}, "notes_on_the_results": {"notes": ["The bands are r²SCAN's, corrected by a fit to HSE06's own levels at 58 k-points. Near the edges the fit misses a point that is left out of it by about 1 meV, on average.", "The bands have a gap of 5.37 eV, against a gap of 4.94 eV in r²SCAN with spin–orbit coupling.", "Within 0.3 eV of their bottom, the conduction bands have minima at Γ (one valley).", "A null Seebeck coefficient at one doping is where the Fermi level would lie over 0.5 eV beyond the gap, which wasn't calculated."]}, "run_times": {"this_property": ["r²SCAN single point, 2 runs (2 atoms): 3 s (128 k-points) and 4 s (9×9×9 k-mesh) on 4 vCPUs (AMD EPYC).", "r²SCAN single point with band energies, 2 runs (2 atoms, 128 k-points): 4 s (bands at 12 k-points) and 5 s (bands at 49 k-points) on 4 vCPUs (AMD EPYC).", "r²SCAN+SOC single point with band energies, 5 runs (2 atoms, 128 k-points): from 4 s (bands at 10 k-points) to 9 s (bands at 25 k-points) on 4 vCPUs (Intel Xeon), summing to 31 s.", "Gaussian-process model of a hybrid's correction to the bands, 3 runs: 1 s each on 4 vCPUs (AMD EPYC), summing to 3 s.", "HSE06+SOC single point with band energies, 2 runs (2 atoms, 5×5×5 k-mesh, light settings): 12 s (bands at 28 k-points) and 16 s (bands at 20 k-points) on 16 vCPUs (Intel Xeon).", "BoltzTraP2, band interpolation and Boltzmann transport (2 atoms, 4 bands, 155 irreducible k-points): 5 s on 4 vCPUs (AMD EPYC).", "BoltzTraP2, band interpolation and search for valleys (2 atoms, 4 bands, 155 irreducible k-points): 3 s on 4 vCPUs (AMD EPYC).", "Together these used 11 vCPU-minutes."]}}